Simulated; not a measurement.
{"formula": "YRuSn", "space_group": "P4/nmm", "property": "orbital make-up of the electronic states", "method": {"name": "r²SCAN, with Löwdin's projections of the states", "program": "our DFT code", "known_error": "In our tests on 61 crystals, our DFT code and VASP agreed within 0.05 eV on a centre and 1 point on a share nine times in ten, but another choice of orbitals often changes a share by 10 to 60% of itself, and typically moves a centre by 0.1 eV, or by 0.3 for an early metal's d and 0.7 for a metal's p."}, "notes": ["Our DFT code projects the states on free atoms' orbitals, made orthogonal by Löwdin's method, and our own script averages over energy, so counts and shares are approximate.", "A shell's centre is the mean energy of the middle 80% of its filled states, over all its element's atoms, and its marks are the means around their 10% and 90% points. Its count includes its share of the bonds, so a formally empty shell has one too.", "Energies are from the Fermi level, and states are counted down to −12 eV, or −17 for Y 4d, Sn 5s and Sn 5p. A shell may have gaps between its marks, so its centre is a mean and needn't be a level. Weight in a distant band can pull a mark far out, and the centre too.", "Densities of states are of both spins, and are converged to about 5%, except beside narrow peaks and in dips. Those at the Fermi level are averaged over about 0.1 eV, so beside a steep edge they take in its tail.", "The rest of the states lies in shells that aren't named, such as most elements' outer s, or in no orbital, as between the atoms. Most metals' empty p shells aren't projected on, so their neighbours' counts and shares take in part of that weight.", "The d shell of Y is wide enough to take in part of the neighbours' states, so its weight in the filled states and at the Fermi level can be too high.", "These states are calculated without spin–orbit coupling, which would split Sn 5p."], "caution": "The crystal's structure or ground state is in some doubt; see the notes after the results.", "values": {"filled_shells": {"Y 4d": {"electrons_per_atom": 2.0, "centre_eV": -2.21, "lower_mark_eV": -6.2, "upper_mark_eV": -0.3}, "Ru 4d": {"electrons_per_atom": 7.5, "centre_eV": -2.06, "lower_mark_eV": -3.8, "upper_mark_eV": -0.8}, "Sn 5s": {"electrons_per_atom": 1.3, "centre_eV": -7.92, "lower_mark_eV": -8.7, "upper_mark_eV": -4.6}, "Sn 5p": {"electrons_per_atom": 2.9, "centre_eV": -2.8, "lower_mark_eV": -4.3, "upper_mark_eV": -0.8}}, "states_at_the_fermi_level_per_eV_per_atom": 0.65, "mean_states_per_eV_per_atom_in_ranges_from_the_fermi_level": {"−1.5 to 0 eV": 1.02, "−0.3 to 0 eV": 0.69, "0 to 0.3 eV": 0.58, "0 to 1.5 eV": 0.64}, "shares_at_the_fermi_level_percent": {"Y 4d": 39, "Ru 4d": 32, "Sn 5p": 20, "Sn 5s": 1, "the rest": 8}, "states_at_the_fermi_level_per_eV_per_atom_of_its_element": {"Y 4d": 0.76, "Ru 4d": 0.61, "Sn 5s": 0.015, "Sn 5p": 0.39}}, "structure": {"origin_choice": 2, "cell": {"a": 4.509, "c": 6.72}, "sites": [["Y", "2c", 0.25, 0.25, 0.2848], ["Ru", "2a", 0.75, 0.25, 0], ["Sn", "2c", 0.25, 0.25, 0.7779]], "relaxed_in": "r²SCAN", "starting_structure": "a calculated one from the Alexandria database"}, "ground_state": {"method": "r²SCAN", "program": "our DFT code", "energy_above_hull_meV_per_atom": 0, "magnetic_order": "none"}, "notes_on_the_results": {"notes": ["Within 1.5 eV of the Fermi level the density of states, per eV and atom and averaged over about 0.1 eV, is highest (2.11) at −1.40 eV. It stays above half of that from −1.63 to −0.93 eV, which reaches beyond those 1.5 eV. Within 1.5 eV of the Fermi level it is lowest (0.32) at +0.75 eV.", "The remaining notes are on the crystal's structure and ground state.", "Learned potentials relaxed some other structures of this formula and put them higher, and DFT didn't calculate them, so one may still be lower."]}, "run_times": {"this_property": ["Our DFT code, r²SCAN single point with density of states (6 atoms, 384 k-points, 2,250-point k-mesh for the density of states): 50 s on 4 vCPUs (AMD EPYC)."]}}